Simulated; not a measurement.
{"formula": "CsI", "space_group": "Pm-3m", "property": "Bader charges", "method": {"name": "r²SCAN+rVV10, with Bader's analysis of the density", "program": "our DFT code", "known_error": "In our tests on over 100 crystals, our DFT code's and VASP's mean charges of an element differed by 0.01 e in the median, and by about 0.3 e at most, in perchlorates, where our DFT code's match a calculation with all the electrons."}, "notes": ["A Bader charge is not an oxidation state: in a salt it's usually smaller, and in an alloy it also counts how the atoms share the space.", "Our own script averages the atoms' charges, and gives any maximum of the density on a bond between two like atoms of a non-metal or metalloid to those atoms.", "The values leave out spin–orbit coupling.", "The remaining notes are on the crystal's structure and ground state.", "The gap of a halide in r²SCAN+rVV10 is typically 25 to 35% too narrow, by our tests.", "With spin–orbit coupling a gap in r²SCAN+rVV10 is usually too narrow, so it needn't be nearer the real one than the gap without."], "caution": "The crystal's structure or ground state is in some doubt; see the notes after the results.", "values": {"mean_charges_e": {"Cs": 0.81, "I": -0.81}, "mean_basin_volumes_Å3": {"Cs": 39.2, "I": 54.1}}, "structure": {"cell": {"a": 4.536}, "sites": [["Cs", "1a", 0, 0, 0], ["I", "1b", 0.5, 0.5, 0.5]], "relaxed_in": "r²SCAN+rVV10", "starting_structure": "a measured one from the Crystallography Open Database"}, "ground_state": {"method": "r²SCAN+rVV10", "program": "our DFT code", "energy_above_hull_meV_per_atom": 0, "magnetic_order": "none"}, "notes_on_the_results": {"notes": ["The remaining notes are on the crystal's structure and ground state.", "Only estimates put some other structures of this formula higher, so one may still be lower. They rest partly on stored DFT results in our DFT code's r²SCAN, shifted by a fit to the scale of our DFT code's r²SCAN+rVV10, and partly on a structure that a learned potential relaxed, and DFT didn't."]}, "run_times": {"this_property": ["Our DFT code, r²SCAN+rVV10 single point with Bader charges (2 atoms, 500 k-points): 5 s on 4 vCPUs (AMD EPYC)."]}}